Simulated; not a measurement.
{"formula": "Sc3HfCu2", "space_group": "P4/mmm", "property": "magnetic moments under pressure", "method": {"name": "r²SCAN, from cells of slightly less and more volume with the shape and atoms relaxed, at 0 K", "program": "dft", "known_error": "In our tests of r²SCAN on three strongly magnetic metals, the net moment's fall with pressure was within 12% of the measured one in two of them, but three times too small in YFe₂, and in 29 crystals whose d ln m/d ln V was 1 or more, another meta-GGA found no magnetic order in half, and typically differed by a factor of two in the rest."}, "notes": ["The values leave out spin–orbit coupling."], "caution": "Some of these results are doubtful; see the notes after them.", "structure": {"cell": {"a": 3.213, "c": 11.052}, "sites": [["Sc", "1a", 0, 0, 0], ["Sc", "2g", 0, 0, 0.2966], ["Hf", "1d", 0.5, 0.5, 0.5], ["Cu", "2h", 0.5, 0.5, 0.1465]], "relaxed_in": "r²SCAN", "starting_structure": "a calculated one from the Alexandria database"}, "values": {"log_moment_slope_with_log_volume": null, "hydrostatic_bulk_modulus_GPa": 87.0}, "ground_state": {"method": "r²SCAN", "program": "dft", "energy_above_hull_meV_per_atom": 46, "magnetic_order": "antiferromagnetic", "kind_of_order_is_decided_in_this_method": false}, "notes_on_the_results": {"notes": ["With 2% less and more volume (steps of 0.02 in ln V), and the shape and atoms relaxed, in the same magnetic order, the pressure changes by +1.80 and −1.69 GPa, which is a bulk modulus of 87.0 GPa. Each 1% of volume changes a by 0.32% and c by 0.36%.", "The integral of the spin density's size, which is 0.07 μB per atom, changes by −40.25% when squeezed and by +21.60% when stretched. Those make no single slope, as where the spin state changes. The squeezed side alone gives a d ln m/d ln V of 20.12 and the stretched side 10.80, and neither counts as a result.", "The remaining notes are on the crystal's structure and ground state.", "The magnetic order is undecided, since the lowest states are too close to rank with confidence. DFT often gives a metal weak moments that the real one lacks, so this one's may not be real."]}, "run_times": {"this_property": ["r²SCAN relaxation in a fixed cell, 5 runs (12 atoms, 384 k-points, spin-polarised): from 23 s (1 step) to 59 s (3 steps) on 16 vCPUs, summing to 3.7 min."]}}